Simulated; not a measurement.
{"formula": "Sc2TiCo5B2", "space_group": "P4/mbm", "property": "Bader charges", "method": {"name": "r²SCAN, with Bader's analysis of the density", "program": "our DFT code", "known_error": "In our tests on over 100 crystals, our DFT code's and VASP's mean charges of an element differed by 0.01 e in the median, and by about 0.3 e at most, in perchlorates, where our DFT code's match a calculation with all the electrons."}, "notes": ["Sites are numbered by element in the order of the structure's list, and are given only where an element's atoms differ by 0.05 e or more.", "A Bader charge is not an oxidation state: in a salt it's usually smaller, and in an alloy it also counts how the atoms share the space.", "Our own script averages the atoms' charges, and gives any maximum of the density on a bond between two like atoms of a non-metal or metalloid to those atoms.", "The remaining notes are on the crystal's structure and ground state.", "r²SCAN puts the magnetic metals Cr, Fe and Co too low in energy beside many of their compounds, so one that has been made can seem unstable, most of all where that element is among its competing phases.", "r²SCAN can give a metal moments that are too large, or that the real one lacks, and can choose the wrong order."], "caution": "Some of these results are doubtful; see the notes after them.", "values": {"mean_charges_e": null}, "structure": {"cell": {"a": 8.77, "c": 2.964}, "sites": [["Sc", "4g", 0.1756, 0.6756, 0], ["Ti", "2a", 0, 0, 0], ["Co", "2c", 0, 0.5, 0.5], ["Co", "8j", 0.069, 0.2234, 0.5], ["B", "4g", 0.3804, 0.8804, 0]], "relaxed_in": "r²SCAN", "starting_structure": "a calculated one from the Alexandria database"}, "ground_state": {"method": "r²SCAN", "program": "our DFT code", "energy_above_hull_meV_per_atom": 28, "magnetic_order": "ferrimagnetic", "kind_of_order_is_decided_in_this_method": false}, "notes_on_the_results": {"notes": ["A run for this analysis departs from the ground state's: a moment differs by 0.43 μB. So one of the two isn't converged, or they are in different states. For that reason its figures, which follow, don't count as the crystal's values.", "Bader charges, in e, as each element's mean: Sc +1.56, Ti +1.33, Co −0.66 and B −0.58.", "Where an element's atoms differ, their charges by site are: Co1 −0.32 and Co2 −0.74.", "The atoms' regions have mean volumes, in Å³, of: Sc 9.5, Ti 9.8, Co 13.6 and B 8.6."]}, "run_times": {"this_property": ["Our DFT code, r²SCAN single point with Bader charges (20 atoms, 384 k-points, spin-polarised): 5.4 min on 16 vCPUs (AMD EPYC)."]}}